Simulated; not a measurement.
{"fragment": "OSiO", "formula": "SiO2", "face": "CoSi₂(111)", "about": "Part of a survey of atoms and small clusters of C, B, Si and P, some with N or O, which a precursor or co-reactant might leave in the thermal atomic layer deposition of CoSi2 on itself. The slab was cut from the crystal at rev-vdW-DF2's lattice (a = 5.349 Å), and is 10.7 Å thick, with its lowest 50% of atoms held and Si outermost. In rev-vdW-DF2 it had the lowest surface energy of 18 endings of 9 low-index faces that aren't polar, each in its smallest cell, at chemical potentials midway between those of the film's equilibria with its two neighbouring solids. In rev-vdW-DF2's tests of this slab with Cl, CO and an adatom, a finer k-mesh than the energies' moved an energy of adsorption by up to 0.02 eV (1.6%), a wider cell (where the site was the same) by 0.01 eV (1.2%), and more held layers by 0.09 eV (7.5%), where the percentages are of those energies' mean size.", "method": "Plane-wave PAW DFT. rev-vdW-DF2 made the structures and vibrations, from starts that learned potentials proposed, and r²SCAN+rVV10, optB88-vdW and RPBE are single points on those structures. optB88-vdW is close kin to rev-vdW-DF2, so their agreement shows little, and RPBE has no dispersion, so it binds large fragments too weakly. A star marks what is adsorbed. Each fragment is alone in its cell on a clean face, where a film that grows is crowded and rough. Energies are electronic, with no zero-point energy unless they say so. The slab is Co36Si72, with its lowest 54 atoms held, in a cell of 1.12 nm² by 25 Å, with a dipole correction. Its k-mesh is 2×2 shifted for structures and 3×3 shifted for energies, which are extrapolated from a Gaussian smearing of 0.2 eV. Each energy had a search for lower electronic states. rev-vdW-DF2's also tested for a magnet, and the other methods have spin only where it found one. Free molecules and solids were relaxed in rev-vdW-DF2 too, in cells and meshes of their own, and each method has one cutoff for them and the slab. Atoms count as bonded within 1.22 times the sum of their covalent radii plus 0.1 Å, and hollows of different stacking aren't told apart. Wavenumbers are with the slab held still, so by the reduced mass the stretch of a bond to one of its atoms is too low, by up to about half where that atom is much the lighter.", "search": "The learned potential PET-MAD relaxed 112 starts, which were made by docking it at random sites. It then tried 64 changes to the lowest. Another learned potential relaxed 144 more starts. DFT relaxed 2 of the proposed structures.", "known_errors": ["Against 9 binding energies of H, O and small molecules on Ru, Rh and Ir, derived from measurements, the mean absolute error was 0.33 eV (29% of the mean size) in rev-vdW-DF2, 0.49 (43%) in r²SCAN+rVV10, 0.33 (29%) in optB88-vdW and 0.29 (25%) in RPBE. In rev-vdW-DF2, all of them were too strong. RPBE's error is mostly that of NH₃ and two alkanes, which it binds too weakly or not at all. In rev-vdW-DF2, 7 differences between them of over 0.2 eV (0.61 on average) were 25% off, and 100% had the right sign. So rev-vdW-DF2 missed our pass mark (0.2 eV and 25%, with differences under 50% off and 85% right in sign). Trends between faces are barely tested. No measured case had a halogen, a precursor or a large ligand, or was on Mo or a compound.", "No measured case had B, Si, P, a bare cluster or a C–C scission, and the error in an energy of formation grows with each atom.", "A random 75 early fragments were searched again, about three times as hard and from another seed. In rev-vdW-DF2 that found a state over 0.1 eV lower (3% of a mean formation energy) in 6 of them, by at most 0.8 eV. The larger ones among them had had about 50 to 65 starts on PET-MAD, where later ones have 112."], "formation_energy_eV": {"reaction": "2 H2O(g) + SiH4(g) → OSiO* + 4 H2(g)", "rev-vdW-DF2": -2.43, "r²SCAN+rVV10": -2.58, "optB88-vdW": -2.53, "RPBE": -1.57, "range": "1.01 eV, 44% of their mean size (0.15 eV without RPBE)", "signs": "agree"}, "in_rev-vdW-DF2": {"bonded": "O to 1 Si (×2); Si to 1 Co and 3 Si", "bonds_to_the_slab_Å": {"O1–Si(s)": [1.73], "Si2–Co(s)": [2.24], "Si2–Si(s)": [2.4, 2.56, 2.57], "O3–Si(s)": [1.73]}, "own_bonds_Å": {"O1–Si2": 1.66, "Si2–O3": 1.66}, "bader_charge_e": -1.38, "bader_charges_e": {"O1": -1.6, "Si2": 1.82, "O3": -1.6}, "work_function_eV": {"clean": 5.15, "with_it": 5.29}, "d_band_centre_of_the_bonded_atoms_when_clean_eV": -1.26, "largest_move_of_a_slab_atom_Å": 0.23, "poses_and_their_eV_above_it_on_the_structures_mesh": [["O to 1 Si (×2); Si to 1 Co and 3 Si", 0.0], ["O to 1 Co and 1 Si; Si to 1 Co and 2 Si; O to 1 Si", 0.33]], "structure_Å": "O1 0.00 0.00 1.71; Si2 0.00 -1.62 1.33; O3 1.40 -2.43 1.70; Si(s) 0.08 0.63 0.10; Co(s) 0.10 -1.56 -0.90; Si(s) -1.81 -2.67 0.16; Si(s) 1.98 -2.67 0.09"}, "run_times": ["a search for a fragment's poses with the learned potential PET-MAD (111 atoms): 544 s on 16 vCPUs (AMD EPYC).", "relaxations with a learned potential, and not DFT (111 atoms): 20 s on one shared H100.", "rev-vdW-DF2 relaxation of a slab, 3 runs (108 to 111 atoms): 32 to 110 s each on 16 vCPUs (AMD EPYC, Intel Xeon).", "rev-vdW-DF2 single point on a slab, with a search for lower electronic states, 3 runs (108 to 111 atoms): 21 to 476 s each on 16 vCPUs (AMD EPYC).", "r²SCAN+rVV10 single point on a slab, with a search for lower electronic states, 2 runs (108 to 111 atoms): 135 to 258 s each on 16 vCPUs (AMD EPYC, Intel Xeon).", "optB88-vdW single point on a slab, with a search for lower electronic states, 2 runs (108 to 111 atoms): 38 to 164 s each on 16 vCPUs (AMD EPYC, Intel Xeon).", "RPBE single point on a slab, with a search for lower electronic states, 2 runs (108 to 111 atoms): 31 to 112 s each on 16 vCPUs (AMD EPYC, Intel Xeon).", "rev-vdW-DF2 force constants of an adsorbate by finite differences in the DFT code (111 atoms): 226 s on 16 vCPUs (AMD EPYC)."]}